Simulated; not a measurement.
{"formula": "Y8SiTe3S3", "space_group": "R-3m", "property": "optical response and colour of a metal", "method": {"name": "r²SCAN+rVV10", "program": "dft", "known_error": "In our tests on 21 metals, its reflectance near 633 nm missed the measured one by 4 percentage points in the median, but by 19 to 28 in copper, TiN and AuAl₂, and in an earlier test by 38 in VN."}, "notes": ["The spectrum is that of independent particles, without local fields or spin–orbit coupling. The free electrons' damping isn't calculated, but taken as 0.1 eV. The transitions between bands are smeared by 0.1 eV, and their lifetimes, which would smooth peaks and dips, are left out.", "A reflectance is a flat surface's at normal incidence, and the colour is that of its mirror reflection in daylight. They and ε are means over polarisations. The film is free-standing and has that mean ε, and the sunlight is AM1.5G. The sphere is far smaller than the wavelength, and a value for a range is a mean over photon energy.", "The lowest plasmon is taken as the first energy at which ε₁ rises through zero with an ε₂ under 2, or under 5 if that zero is sharp. The strongest peak of energy loss can lie far higher. Over 8 eV ε₁ often grazes zero, so the plasmon can be many eV wide, and another zero could have counted. Its energy hasn't been tested against measurement."], "values": {"unscreened_plasma_energy_of_free_electrons_eV": 2.24, "least_unscreened_plasma_energy_over_polarisations_eV": 1.56, "polarisation_of_plasmon_and_onset": "across c", "lowest_plasmon_eV": 16.24, "interband_onset_eV": null, "reflectance_percent": {"450 nm": 28, "550 nm": 35, "633 nm": 40, "650 nm": 41}, "permittivity_at_633_nm": {"ε1": 1.6, "ε2": 10}, "interband_ε2": {"0.5 eV": 46, "0.75 eV": 24, "1 eV": 16, "1.25 eV": 12, "1.5 eV": 8.4, "2 eV": 10, "3 eV": 6.0, "5 eV": 5.9}, "colour_CIELAB": {"L*": 67, "a*": 2, "b*": 10, "C*": 10}, "sunlight_absorbed_by_an_opaque_piece_percent": 54, "daylight_through_a_10_nm_film_percent": 46, "width_of_hyperbolic_range_eV": 0.0, "absorption_of_a_small_sphere_in_water_um2_per_um3": {"400 to 700 nm": 23, "700 to 1350 nm": 11}, "mean_interband_ε2_from_800_to_2500_nm": 19}, "structure": {"cell": {"a": 8.087, "c": 20.77}, "sites": [["Y", "6c", 0, 0, 0.2653], ["Y", "18h", 0.1639, 0.8361, 0.5945], ["Si", "3a", 0, 0, 0], ["Te", "9d", 0.5, 0, 0.5], ["S", "9e", 0.5, 0, 0]], "relaxed_in": "r²SCAN+rVV10", "starting_structure": "a calculated one from the Alexandria database"}, "ground_state": {"method": "r²SCAN+rVV10", "program": "dft", "energy_above_hull_meV_per_atom": 51, "magnetic_order": "none"}, "notes_on_the_results": {"notes": ["The free electrons' plasma energy is 2.24 eV (2.5 across c and 1.6 along c). The plasmon is given for light polarised across c, where the crystal conducts best. That polarisation's ε₁ first rises through zero at 1.96 eV, but with an ε₂ of 7.1 that is too damped to count as a plasmon. The lowest zero that is sharp, or has little loss, is the plasmon at 16.24 eV.", "Up to 8 eV, the mean ε₂ of the transitions between bands has a local peak of 7.2 at 4.5 eV. For light polarised across c, the ε₂ of the transitions between bands is already over 1 at 0.3 eV, the lowest energy that is looked at, so no onset is given. A clear window, in which it stays under 1 just above the plasmon, is looked for only where the plasmon lies under 5 eV.", "At 633 nm, by axis, ε is −0.01 + 7.1i across c and 4.8 + 17i along c. Depending on the polarisation, it reflects 36% across c and 47% along c, a contrast of 11 points.", "The absorption of a small sphere of it in water has no strong, clear peak between 0.5 and 5 eV. The sphere's plasmon needs ε₁ near −3.5 and a small ε₂.", "From 0.45 eV to 1.96 eV, ε₁ is negative for one polarisation and positive for another, and that is the widest of several such stretches. But to count as hyperbolic it has to be larger in size than ε₂ in both, and no such range is 0.05 eV wide. Within that stretch it comes nearest at 1.23 eV, where ε is −11 + 13i across c and 11 + 13i along c."]}, "run_times": {"this_property": ["r²SCAN+rVV10 single point with independent-particle optics (15 atoms, 196 k-points, 228 bands, k·p interpolation between the k-points): 47 s on 16 vCPUs (AMD EPYC)."]}}